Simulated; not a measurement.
{"step": "CH3NH2* → CH3NH* + H*", "face": "η₂-CuAl(001)", "about": "Part of a network of reactions for the thermal atomic layer deposition of CuAl on itself. The slab was cut from the crystal at rev-vdW-DF2's lattice (a = 12.064, b = 4.085, c = 6.914 Å), and is 11.3 Å thick, with its lowest 70% of atoms held and Al and Cu outermost. That cell is monoclinic, with β = 124.9°. In rev-vdW-DF2 it had the lowest surface energy of 43 endings of 6 low-index faces that aren't polar, each in its smallest cell, at chemical potentials midway between those of the film's equilibria with its two neighbouring solids. In rev-vdW-DF2's tests of this slab with Cl, CO and an adatom, a finer k-mesh than the energies' moved an energy of adsorption by up to 0.02 eV (1.6%), a wider cell (where the site was the same) by 0.01 eV (1.1%), and more held layers by 0.05 eV (3.6%), where the percentages are of those energies' mean size. The film is taken to be this form of the crystal, though it may grow in another, or be amorphous.", "method": "Plane-wave PAW DFT in our DFT code. rev-vdW-DF2 made the structures and vibrations, from starts that learned potentials proposed, and r²SCAN+rVV10, optB88-vdW and RPBE are single points on those structures. optB88-vdW is close kin to rev-vdW-DF2, so their agreement shows little, and RPBE has no dispersion, so it binds large fragments too weakly. A star marks what is adsorbed. Each fragment is alone in its cell on a clean face, where a film that grows is crowded and rough. Energies are electronic, with no zero-point energy unless they say so. The slab is Al60Cu55, with its lowest 80 atoms held, in a cell of 1.23 nm² by 27.5 Å, with a dipole correction. Its k-mesh is 2×2 shifted for structures and 3×3 shifted for energies, which are extrapolated from a Gaussian smearing of 0.2 eV. Each energy had a search for lower electronic states. rev-vdW-DF2's also tested for a magnet, and the other methods have spin only where it found one. Wavenumbers are with the slab held still, so by the reduced mass the stretch of a bond to one of its atoms is too low, by up to about half where that atom is much the lighter. Reactants and products are each at their lowest found, and apart, from runs that aren't among those timed here. Free molecules and solids were relaxed in rev-vdW-DF2 too, in cells and meshes of their own, and each method has one cutoff for them and the slab. Atoms count as bonded within 1.22 times the sum of their covalent radii plus 0.1 Å, and hollows of different stacking aren't told apart.", "search": "The learned potential PET-MAD began 18 scans and 40 guesses with the bonds half made, and refined the lowest, which it also tried at 24 other places. Another learned potential climbed from 32 copies of the lowest tops. DFT tried 3 of the lowest paths, and a lower one may exist. Moves between sites and conformers are taken to be faster than the step. One calculator jumped between all these structures, which is the likely cause of any warning on its trajectory's energy.", "known_errors": ["Against 15 barriers of small molecules on Ru, Rh, Ir and NiAl, derived from measurements (three are those of functionals that match molecular beams, one of them RPBE), the mean absolute error was 0.41 eV (46% of the mean size) in rev-vdW-DF2, 0.50 (55%) in r²SCAN+rVV10, 0.35 (39%) in optB88-vdW and 0.16 (18%) in RPBE. On average rev-vdW-DF2 put the 7 from the gas 0.56 eV (77%) too low, the 5 splittings on the surface 0.29 eV (31%) too low and the 3 recombinations 0.28 eV (22%) too high. In rev-vdW-DF2, 29 differences between them of over 0.2 eV (0.87 on average) were 58% off, and 86% had the right sign. So rev-vdW-DF2 missed our pass mark (0.2 eV and 25%, with differences under 50% off and 85% right in sign). RPBE met it. Trends between faces are barely tested. No measured case had a halogen, a precursor or a large ligand, or was on Mo or a silicide.", "A random 162 steps were searched again on PET-MAD alone, about three times as hard and from another seed. In rev-vdW-DF2 its top was over 0.1 eV lower (about 14% of a typical barrier) in 24, and that much higher in 11. Only 10 of the lower ones were converged saddles that lead to the products, and those were at most 0.5 eV lower.", "As a test of the program alone, VASP made r²SCAN+rVV10 single points on the same structures for 1099 steps of smaller fragments without spin. Its barriers differed from our DFT code's by a mean 0.004 eV (0.6% of their mean size), and by at most 0.03."], "outcome": "The top is a saddle that was converged on DFT's forces, with a negative curvature along its mode. DFT relaxations from its two sides gave the structures before and after it. Those could stop at 0.05 eV/Å, so either may be a shelf and no true minimum.", "top_above_the_reactants_eV": {"rev-vdW-DF2": 0.99, "r²SCAN+rVV10": 1.22, "optB88-vdW": 0.92, "RPBE": 1.1, "range": "0.30 eV, 28% of their mean size (0.30 eV without RPBE)"}, "top_above_the_free_molecule_eV": {"rev-vdW-DF2": -0.36, "r²SCAN+rVV10": -0.25, "optB88-vdW": -0.46, "RPBE": 0.3, "range": "0.76 eV, 222% of their mean size (0.21 eV without RPBE)", "signs": "differ, but only by RPBE's"}, "reaction_energy_eV": {"rev-vdW-DF2": -0.21, "r²SCAN+rVV10": -0.06, "optB88-vdW": -0.35, "RPBE": -0.13, "range": "0.29 eV, 155% of their mean size (0.29 eV without RPBE)", "signs": "agree"}, "rates": {"about": "By transition-state theory, at kT/h over the highest in free energy of the top and the two sides, with no tunnelling, diffusion or count of equivalent paths. Where two fragments meet, a constant is per site, and is to be multiplied by both coverages. The adsorbate's atoms vibrate harmonically on a rigid slab, with imaginary modes and those under 50 cm⁻¹ raised to that, which understates the entropy of what is loosely bound.", "°C": [200, 300, 400], "forward": {"rev-vdW-DF2_zero_point_change_to_the_top_eV": -0.24, "rev-vdW-DF2_prefactor_over_the_top_at_300_°C_per_s": "4.6e+12", "log10_rate_constant_per_s": {"rev-vdW-DF2": [4.6, 6.1, 7.1], "r²SCAN+rVV10": [2.2, 4.1, 5.4], "optB88-vdW": [5.3, 6.7, 7.6], "RPBE": [3.4, 5.1, 6.3], "range": [3.1, 2.6, 2.2], "range_without_RPBE": [3.1, 2.6, 2.2]}}, "backward": {"rev-vdW-DF2_zero_point_change_to_the_top_eV": -0.07, "rev-vdW-DF2_prefactor_over_the_top_at_300_°C_per_s": "2.5e+13", "log10_rate_constant_per_s": {"rev-vdW-DF2": [1.3, 3.4, 5.0], "r²SCAN+rVV10": [0.5, 2.8, 4.4], "optB88-vdW": [0.5, 2.8, 4.4], "RPBE": [1.0, 3.2, 4.8], "range": [0.8, 0.6, 0.6], "range_without_RPBE": [0.8, 0.6, 0.6]}}, "from_the_gas": {"about": "Of an ideal gas that is trapped at every collision, and then either leaves or takes this step, on 15 sites a nm².", "collisions_per_site_and_s_at_10_Pa": [14000.0, 13000.0, 12000.0], "log10_chance_per_collision": {"rev-vdW-DF2": [0.0, -0.1, -0.2], "r²SCAN+rVV10": [-0.2, -0.4, -0.7], "optB88-vdW": [0.0, 0.0, 0.0], "RPBE": [-5.6, -5.2, -4.8], "range": [5.6, 5.2, 4.8], "range_without_RPBE": [0.2, 0.4, 0.7]}}}, "in_rev-vdW-DF2": {"apart": {"CH3NH2*": "N to 1 Al", "CH3NH*": "N to 2 Al", "H*": "H to 1 Al"}, "along_the_path": {"before": {"eV_against_the_top_on_the_structures_mesh": -1.01, "parting_N5–H7_Å": 1.03, "bonded": "N to 1 Al"}, "top": {"eV_against_the_top_on_the_structures_mesh": 0.0, "parting_N5–H7_Å": 1.57, "bonded": "N to 1 Al; H to 1 Al"}, "after": {"eV_against_the_top_on_the_structures_mesh": -0.64, "parting_N5–H7_Å": 2.92, "bonded": "N to 1 Al; H to 1 Al"}}, "at_the_top": {"bonds_to_the_slab_Å": {"N5–Al(s)": [1.9], "H7–Al(s)": [1.79]}, "own_bonds_Å": {"C1–H2": 1.11, "C1–H3": 1.1, "C1–H4": 1.1, "C1–N5": 1.46, "N5–H6": 1.02}, "bader_charge_e": -0.94, "bader_charges_e": {"C1": 0.32, "H2": 0.0, "H3": -0.01, "H4": 0.01, "N5": -1.26, "H6": 0.35, "H7": -0.34}, "work_function_eV": {"clean": 4.09, "with_it": 3.88}, "largest_move_of_a_slab_atom_Å": 0.43, "wavenumbers_cm-1": "1075i 76 90 115 231 287 442 547 867 1033 1040 1052 1102 1286 1397 1429 1438 2858 2917 2997 3409", "structure_Å": "C1 0.00 0.00 2.73; H2 -0.72 -0.84 2.67; H3 0.98 -0.36 2.37; H4 0.11 0.27 3.79; N5 -0.48 1.13 1.93; H6 -0.71 1.93 2.51; H7 -1.93 0.70 1.52; Al(s) 0.15 1.61 0.20; Al(s) -3.10 0.10 0.30"}}, "notes": ["No barrier was sought between the gas and its adsorbed state."], "run_times": ["a search for a fragment's poses with the learned potential PET-MAD (122 atoms): 249 s on 16 vCPUs (Intel Xeon).", "a search for a step's saddles with the learned potential PET-MAD (122 atoms): 920 s on 16 vCPUs (AMD EPYC).", "rev-vdW-DF2 search for a saddle and its ends in our DFT code, with the learned potential PET-MAD choosing the steps (122 atoms): 1,007 s on 16 vCPUs (AMD EPYC).", "rev-vdW-DF2 relaxation of a slab in our DFT code (115 atoms): 109 s on 16 vCPUs (Intel Xeon).", "rev-vdW-DF2 single point on a slab in our DFT code, with a search for lower electronic states, 3 runs (115 to 122 atoms): 61 to 696 s each on 16 vCPUs (AMD EPYC, Intel Xeon).", "r²SCAN+rVV10 single point on a slab in our DFT code, with a search for lower electronic states, 2 runs (115 to 122 atoms): 171 to 242 s each on 16 vCPUs (AMD EPYC).", "optB88-vdW single point on a slab in our DFT code, with a search for lower electronic states, 2 runs (115 to 122 atoms): 81 to 266 s each on 16 vCPUs (AMD EPYC, Intel Xeon).", "RPBE single point on a slab in our DFT code, with a search for lower electronic states, 2 runs (115 to 122 atoms): 43 to 69 s each on 16 vCPUs (AMD EPYC, Intel Xeon).", "searches for saddles and their ends with a learned potential, and not DFT (122 atoms): 22 s on one shared H100.", "rev-vdW-DF2 force constants of an adsorbate by finite differences in our DFT code, 2 runs (122 atoms): 382 to 718 s each on 16 vCPUs (AMD EPYC)."]}